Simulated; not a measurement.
{"material": "amorphous As₂₉Ge₂₈Te₂₃Se₂₀", "nominal_atomic_percent": {"As": 29.0, "Ge": 28.0, "Se": 20.0, "Te": 23.0}, "how_its_cells_were_made": "A learned potential (a NEP) cooled 6 melts of about 100 atoms (starting temperature 1200 K) at 0.7 K/ps, under 0.3 GPa, and another, PET-MAD, annealed them. VASP, in r²SCAN+rVV10 without spin, then relaxed each glass's atoms and volume at 0 K. The melts were cooled under a load, which was chosen to bring six trial glasses near their measured densities. So fast a quench leaves more disorder than a real glass has, and the composition may really crystallise or unmix.", "cell": "Number 6 of 6. One cell's values scatter about the glass's.", "atoms_in_the_cell": {"As": 30, "Ge": 29, "Se": 21, "Te": 24}, "structure": {"method": "A learned potential's quench, last relaxed in r²SCAN+rVV10 by our DFT code.", "cubic_cell_side_angstrom": 14.564, "positions_angstrom": {"As": [[3.17, 7.13, 9.82], [2.38, 6.37, 6.59], [6.21, 9.93, 4.64], [5.91, 11.39, 12.31], [5.08, 2.51, 3.23], [8.06, 10.97, 13.65], [8.38, 0.87, 11.17], [11.7, 3.42, 3.86], [9.46, 10.47, 6.04], [0.82, 5.02, 11.31], [4.63, 1.7, 10.06], [3.93, 3.35, 11.79], [6.25, 5.51, 7.25], [11.07, 11.64, 11.31], [2.83, 0.03, 9.75], [13.63, 0.35, 5.69], [6.66, 0.74, 2.51], [0.09, 3.54, 0.84], [1.24, 1.36, 8.32], [6.95, 3.14, 6.92], [1.89, 1.89, 0.69], [5.49, 14.07, 4.32], [3.94, 8.05, 7.64], [0.52, 13.66, 7.3], [10.51, 6.64, 10.97], [9.37, 8.82, 1.88], [2.4, 13.59, 5.75], [11.75, 5.4, 2.3], [3.61, 10.12, 0.09], [8.45, 3.6, 5.02]], "Ge": [[2.07, 2.04, 12.78], [14.02, 2.71, 3.1], [8.93, 8.81, 7.92], [8.54, 6.54, 6.91], [6.02, 0.15, 11.41], [9.74, 14.45, 5.52], [10.0, 12.41, 13.27], [1.03, 7.1, 8.53], [10.25, 13.4, 9.68], [13.17, 13.04, 11.25], [8.64, 3.29, 10.71], [8.04, 6.92, 11.16], [2.44, 10.0, 7.14], [9.51, 6.44, 2.65], [1.23, 5.18, 2.32], [7.06, 12.2, 4.4], [0.56, 11.35, 12.5], [3.96, 3.18, 1.16], [11.6, 10.59, 7.29], [8.86, 8.66, 14.05], [9.03, 3.23, 8.26], [13.36, 9.53, 5.83], [2.54, 8.87, 11.44], [3.85, 10.65, 3.93], [11.74, 1.46, 12.9], [6.77, 11.61, 1.18], [6.67, 4.33, 3.55], [8.61, 1.44, 3.88], [12.95, 7.15, 3.61]], "Se": [[0.41, 7.39, 2.35], [6.47, 12.6, 10.32], [11.12, 8.85, 8.9], [7.18, 7.17, 13.35], [3.58, 8.93, 2.17], [10.27, 5.24, 7.93], [6.86, 4.93, 10.49], [2.82, 11.22, 11.39], [9.24, 7.44, 4.81], [7.76, 5.16, 1.61], [11.82, 0.74, 10.55], [3.41, 8.03, 13.49], [0.79, 4.2, 4.44], [0.07, 2.78, 11.71], [8.27, 12.61, 6.55], [2.08, 14.36, 12.03], [8.64, 12.44, 2.65], [12.26, 12.58, 8.32], [3.47, 5.47, 1.58], [13.12, 7.11, 5.99], [10.42, 1.98, 2.39]], "Te": [[1.23, 11.15, 0.48], [5.33, 6.1, 4.86], [5.48, 13.63, 13.73], [9.22, 0.42, 13.61], [11.6, 12.2, 0.72], [14.45, 8.6, 11.8], [0.3, 9.69, 8.62], [10.7, 1.38, 7.39], [11.15, 7.96, 13.16], [11.86, 13.28, 4.59], [3.85, 12.98, 2.58], [6.73, 8.96, 2.23], [1.24, 10.21, 4.83], [14.47, 6.31, 13.43], [10.51, 4.28, 12.19], [13.32, 13.91, 13.96], [3.14, 1.51, 6.54], [3.23, 4.38, 8.11], [5.64, 2.9, 13.74], [13.71, 5.52, 9.38], [12.23, 9.64, 3.37], [0.44, 0.29, 3.44], [7.14, 9.01, 9.84], [4.02, 12.07, 7.26]]}}, "density": {"method": "The volume that VASP's r²SCAN+rVV10 gave after the learned potential's quench.", "known_error": "It was about 4% under the measured density in 32 chalcogenide glasses and films.", "g_per_cm3": 4.88}, "thermal_conductivity": {"method": "Calculated by the harmonic theory of Allen and Feldman, in r²SCAN+rVV10 without spin, by our plane-wave PAW DFT code. That relaxed the cell's atoms again at its volume, to 0.003 eV/Å, and found its force constants by perturbation theory, at 300 eV and Γ. They were interpolated to 4×4×4 wavevectors, with the long-ranged forces of the Born charges. A mode's diffusivity sums its couplings to the others by the heat flux, and we gave that sum's delta function a Gaussian's standard deviation of 0.38 meV, which is four spacings of the lower half of the modes. The modes have Bose–Einstein statistics, and the structure is frozen at every temperature. Anharmonicity, the long free paths of sound waves, any electrons' heat and a film's interfaces are left out.", "known_error": "It usually reads low, and it failed its check on changes. For about 35 chalcogenide glasses and films at room temperature, it gave a median of about 0.75 of the measured value, and 0.6 to 1.15 for eight in ten. Most bulk selenides read about 0.7, as did Ge₂Sb₂Te₅, the best-measured film, while one laboratory's films and two Te-rich glasses mostly read high. It followed the changes among bulk Ge–Ga–Se glasses, but among like tellurides it did worse than assuming none. Other temperatures are unchecked, and many such glasses soften or crystallise below 600 K.", "at_300_k_w_per_m_k": 0.148, "along_x_y_and_z_at_300_k_w_per_m_k": [0.145, 0.154, 0.145], "by_temperature_w_per_m_k": {"100 K": 0.134, "150 K": 0.142, "200 K": 0.146, "250 K": 0.147, "300 K": 0.148, "400 K": 0.149, "500 K": 0.15, "600 K": 0.15}}, "dielectric_response": {"method": "Perturbation theory in r²SCAN+rVV10 by our DFT code, on one shifted k-point, with the ions' part from the harmonic modes at Γ. One soft mode can dominate that part in a cell.", "known_error": "These weren't checked against measurements, and defect levels in a quenched cell's gap can inflate them. In 99 chalcogenide cells the electronic constant was a median 6% above that of a method in VASP, and the static one 9%. In this cell, the program warned that the k-points may be too few for this response.", "electronic_dielectric_constant": 12.2, "static_dielectric_constant": 19.1, "mean_born_charges_e": {"As": 0.14, "Ge": 1.95, "Se": -1.93, "Te": -0.84}}, "run_times": ["r²SCAN+rVV10 relaxation, perturbation theory with a field and Allen–Feldman sums in our DFT code (104 atoms): 1,220 s on 16 vCPUs (AMD EPYC)."]}